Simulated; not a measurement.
{"formula": "La2CoPd3As4", "space_group": "P-4m2", "property": "plasma frequency and Fermi velocity", "method": {"name": "r²SCAN", "program": "The DFT code and BoltzTraP2 26.3.1", "known_error": "In our tests on 28 metals, its plasma frequencies missed the measured ones by 13% in the median and were mostly too high, most of all in the magnets Fe and FeSn, at 1.7 and 2.6 times the measured."}, "notes": ["BoltzTraP2 interpolated the bands from 952 irreducible k-points. The sums over the Fermi surface are at 300 K, without spin–orbit coupling. The plasma frequency is Drude's, unscreened. All electrons are taken to have one mean free path λ, which isn't calculated. Correlations that make electrons heavier are left out.", "These are the figures of the magnetic order that is given, and can change much with that order.", "The remaining notes are on the crystal's structure and ground state.", "r²SCAN puts the magnetic metals Cr, Fe and Co too low in energy beside many of their compounds, so one that has been made can seem unstable, most of all where that element is among its competing phases.", "r²SCAN can give a metal moments that are too large, or that the real one lacks, and can choose the wrong order."], "caution": "The crystal's structure or ground state is in some doubt; see the notes after the results.", "structure": {"cell": {"a": 4.4, "c": 9.956}, "sites": [["La", "2g", 0, 0.5, 0.247], ["Co", "1a", 0, 0, 0], ["Pd", "1b", 0.5, 0.5, 0], ["Pd", "2g", 0, 0.5, 0.6214], ["As", "1c", 0.5, 0.5, 0.5], ["As", "1d", 0, 0, 0.5], ["As", "2g", 0, 0.5, 0.8724]], "relaxed_in": "r²SCAN", "starting_structure": "a calculated one from the Alexandria database"}, "values": {"plasma_frequency_eV": 3.04, "rms_fermi_velocity_1e5_m_per_s": 5.17, "resistivity_times_mean_free_path_1e-16_ohm_m2": 29.0, "lowest_plasma_frequency_eV": 1.72, "highest_plasma_frequency_eV": 3.52, "resistivity_times_mean_free_path_along_best_axis_1e-16_ohm_m2": 21.6, "resistivity_times_mean_free_path_along_worst_axis_1e-16_ohm_m2": 94.3}, "ground_state": {"method": "r²SCAN", "program": "dft", "energy_above_hull_meV_per_atom": 48, "magnetic_order": "antiferromagnetic", "kind_of_order_is_decided_in_this_method": false}, "notes_on_the_results": {"notes": ["The plasma frequency is 3.52 eV in the ab plane and 1.72 along c, with a root mean square of 3.04. On their own k-mesh, these sums have 0.26 states per eV and atom at the Fermi level.", "The resistivity times λ is 21.6 × 10⁻¹⁶ Ω m² in the ab plane and 94.3 along c, with a harmonic mean of 29.0.", "The remaining notes are on the crystal's structure and ground state.", "The magnetic order is undecided, since the lowest states are too close to rank with confidence."]}, "run_times": {"this_property": ["r²SCAN single point with band energies, 12 runs (20 atoms, 256 k-points, spin-polarised): from 63 s (bands at 40 k-points) to 8.4 min (bands at 320 k-points) on 16 vCPUs, summing to 43 min.", "BoltzTraP2, band interpolation and Boltzmann transport, 5 runs (20 atoms, 20 bands): from 5 s (77 irreducible k-points) to 12 s (952 irreducible k-points) on 4 vCPUs (AMD EPYC), summing to 39 s.", "Together these used 11 vCPU-hours."]}}